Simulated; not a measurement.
{"formula": "Bi2Se2S", "space_group": "R3m", "property": "band gap under pressure", "method": {"name": "r²SCAN+rVV10, from cells of slightly less and more volume with the shape and atoms relaxed, at 0 K", "program": "dft", "known_error": "In our tests of r²SCAN on nine mostly stiff crystals without moments, the gap's dE/d ln V was on average 1.0 eV from the measured one and its dE/dP 7 meV per GPa, though a soft crystal's error per GPa can be many times that."}, "notes": ["Its molecules, chains or layers are only weakly bound to one another, so the modulus, and any slope per GPa, is rough.", "The remaining notes are on the crystal's structure and ground state.", "The ground state's two gaps alone don't show whether spin–orbit coupling has inverted the bands.", "Without spin–orbit coupling, the gap in r²SCAN+rVV10 of a compound of Pb, Bi or Po can be far wider than the real one, as it is in PbTe and Bi₂Te₃.", "With spin–orbit coupling a gap in r²SCAN+rVV10 is usually too narrow, unless the bands are inverted, so it needn't be nearer the real one than the gap without."], "caution": "Some of these results are doubtful; see the notes after them.", "values": {"gap_slope_with_pressure_meV_per_GPa": -139, "gap_slope_with_log_volume_eV": 4.27, "least_direct_gap_slope_with_log_volume_eV": 4.27, "hydrostatic_bulk_modulus_GPa": 30.7}, "structure": {"cell": {"a": 4.104, "c": 28.899}, "sites": [["Bi", "3a", 0, 0, 0], ["Bi", "3a", 0, 0, 0.1981], ["Se", "3a", 0, 0, 0.3876], ["Se", "3a", 0, 0, 0.5985], ["S", "3a", 0, 0, 0.8168]], "relaxed_in": "r²SCAN+rVV10", "starting_structure": "a calculated one from the Open Quantum Materials Database"}, "ground_state": {"method": "r²SCAN+rVV10", "program": "dft", "energy_above_hull_meV_per_atom": 23, "band_gap_eV": 0.87, "band_gap_with_spin_orbit_eV": 0.22, "magnetic_order": "none"}, "notes_on_the_results": {"notes": ["With 2% less and more volume (steps of 0.02 in ln V), and the shape and atoms relaxed, the pressure changes by +0.69 and −0.54 GPa, which is a bulk modulus of 30.7 GPa. Each 1% of volume changes a by 0.14% and c by 0.71%.", "The r²SCAN+rVV10 gap changes by −85 meV when squeezed and by +85 meV when stretched, so dE/d ln V is 4.27 eV and dE/dP is −138.8 meV per GPa.", "The gap stays direct, so the least direct gap has nearly the same slope.", "Spin–orbit coupling more than halves the gap in r²SCAN+rVV10, so these values, which leave it out, may be far off.", "The remaining notes are on the crystal's structure and ground state.", "The crystal lies 23 meV per atom above another structure of this formula, one built by analogy with a form of Bi₂Te₂S, in space group R-3m."]}, "run_times": {"this_property": ["r²SCAN+rVV10 relaxation in a fixed cell, 5 runs (5 atoms, 338 k-points): from 6 s (1 step) to 14 s (4 steps) on 16 vCPUs (AMD EPYC), summing to 55 s.", "r²SCAN+rVV10 single point with band energies, 3 runs (5 atoms, 200 k-points, bands at 30 k-points): 11 to 14 s each on 4 vCPUs (AMD EPYC), summing to 39 s.", "Together these used 17 vCPU-minutes."]}}